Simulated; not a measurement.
{"formula": "Zn4P6ON12", "space_group": "I-43m", "property": "lattice thermal conductivity", "of": {"temperature_K": 300}, "method": {"name": "the phonons' Boltzmann equation with three-phonon, four-phonon and isotope scattering, and wave-like tunnelling between branches, on forces from r²SCAN", "program": "The DFT code, phono3py 4.13 and FourPhonon 1.3, with our own scripts for the force constants and the isotopes' scattering", "known_error": "In our test of r²SCAN near 300 K on 44 crystals that are bonded in three dimensions, it lay typically 13% above single crystals' measured values and 50% above polycrystals', and one in ten was off by a factor of 2. Our tests used an earlier version of our scripts."}, "notes": ["The crystal is taken as perfectly ordered, and any mixing of its elements on one kind of site, as in a solid solution, would usually lower the conductivity, and greatly if their masses differ widely.", "The conductivity is a mean over directions, for the perfect lattice as it is at 0 K, whether or not that survives to this temperature.", "The force constants were fitted to the forces in 48 randomly displaced supercells, with Born charges found by perturbation theory with r²SCAN.", "The strongest bonds set the cubic forces' share, which says little of a loosely held atom.", "The carriers' medians are weighted by the heat that each mode carries, and that of the free path needn't be the product of the other two. These medians follow whichever modes still carry the heat, so more scattering can raise them.", "Branches are counted from the lowest at each wavevector.", "The phonons' mesh has 343 wavevectors, and a listed mode's share of the heat is that of all its equivalent wavevectors together. The modes nearest Γ also stand for the longer waves that the mesh misses, so their shares, and those of the lowest frequencies, depend on the mesh.", "Tunnelling between branches is in the conductivity, and is left out of the shares of the heat and of the medians.", "The grains' walls are taken to scatter every phonon.", "Wavevectors q are in the reciprocal axes of the conventional cell.", "The remaining notes are on the crystal's structure and ground state.", "The gap in r²SCAN is typically 20 to 30% too narrow, by our tests."], "values": {"conductivity_W_per_m_K": 29, "isotopically_pure_conductivity_W_per_m_K": 30, "conductivity_in_100_nm_grains_W_per_m_K": 8.7, "frequency_below_which_heat_is_carried_in_100_nm_grains_cm-1": {"50%": 97, "90%": 437}, "percent_of_heat_by_the_lowest_three_branches_in_100_nm_grains": 73, "lattice_thermal_diffusivity_mm2_per_s": 13, "isochoric_heat_capacity_MJ_per_m3_K": 2.18, "heat_carriers": {"median_free_path_nm": null, "median_speed_km_per_s": 4.2, "median_lifetime_ps": null, "percent_of_heat_capacity_that_carries_half_the_heat": null}, "frequency_below_which_heat_is_carried_cm-1": {"50%": 69, "90%": 119}, "percent_of_heat_by_frequency_cm-1": {"0 to 50": 24, "50 to 100": 59, "100 to 150": 10, "150 to 200": 1, "200 to 250": 1, "250 to 300": 1, "300 to 350": 1, "over 350": 4}, "percent_of_heat_by_branch": {"1": 33, "2": 35, "3": 24, "4": 0, "5": 0, "6": 0, "7 to 69": 8}, "modes_that_carry_the_most_heat": [{"branch": 3, "at": "q = (1/7, 1/7, 0)", "equivalent_wavevectors": 12, "frequency_cm-1": 71, "speed_km_per_s": 8.1, "lifetime_ps": null, "percent_of_heat": null}, {"branch": 2, "at": "q = (1/7, 1/7, 0)", "equivalent_wavevectors": 12, "frequency_cm-1": 42, "speed_km_per_s": 4.9, "lifetime_ps": null, "percent_of_heat": null}, {"branch": 1, "at": "q = (1/7, 1/7, 0)", "equivalent_wavevectors": 12, "frequency_cm-1": 35, "speed_km_per_s": 4.1, "lifetime_ps": null, "percent_of_heat": null}, {"branch": 2, "at": "q = (2/7, 1/7, 1/7)", "equivalent_wavevectors": 24, "frequency_cm-1": 67, "speed_km_per_s": 4.3, "lifetime_ps": null, "percent_of_heat": null}, {"branch": 1, "at": "q = (2/7, 1/7, 1/7)", "equivalent_wavevectors": 24, "frequency_cm-1": 63, "speed_km_per_s": 4.2, "lifetime_ps": null, "percent_of_heat": null}, {"branch": 1, "at": "q = (3/7, 2/7, 1/7)", "equivalent_wavevectors": 48, "frequency_cm-1": 91, "speed_km_per_s": 3.4, "lifetime_ps": null, "percent_of_heat": null}, {"branch": 3, "at": "q = (2/7, 1/7, 1/7)", "equivalent_wavevectors": 24, "frequency_cm-1": 119, "speed_km_per_s": 7.1, "lifetime_ps": null, "percent_of_heat": null}, {"branch": 1, "at": "q = (3/7, 1/7, 0)", "equivalent_wavevectors": 24, "frequency_cm-1": 84, "speed_km_per_s": 4.0, "lifetime_ps": null, "percent_of_heat": null}], "heat_capacity_weighted_anharmonic_linewidth_percent_of_frequency": 0.99, "cubic_forces_at_classical_thermal_displacements_percent_of_harmonic": 11, "four_phonon_percent_of_heat_carrying_phonons_scattering": 5, "tunnelling_percent_of_conductivity": 1}, "structure": {"cell": {"a": 8.023}, "sites": [["Zn", "8c", 0.1483, 0.1483, 0.1483], ["P", "12d", 0.25, 0.5, 0], ["O", "2a", 0, 0, 0], ["N", "24g", 0.1374, 0.1374, 0.4015]], "relaxed_in": "r²SCAN", "starting_structure": "a calculated one from the Materials Project"}, "ground_state": {"method": "r²SCAN", "program": "dft", "energy_above_hull_meV_per_atom": 0, "magnetic_order": "none"}, "notes_on_the_results": {"notes": ["The isotopes' scattering is by Tamura's formula, with each atom's density of modes from our own sum over 14,492 wavevectors, in place of phono3py's widths. The Boltzmann equation's time includes two further solutions that were made as checks.", "The conductivity may not be converged, since the mesh of phonons has only 343 wavevectors.", "In a piezoelectric crystal single modes' lifetimes are sensitive to the dynamical quadrupoles, which are left out. So the listed modes have no lifetimes or shares of the heat, and only the speed is given for the carriers.", "The conductivity would be 5% higher without four-phonon scattering, and unchanged in the relaxation-time approximation.", "Our own correction for the longest sound waves, which phono3py's mesh samples poorly, gives 21% of the conductivity.", "Tunnelling isn't calculated again for the mean values without four-phonon scattering, with one isotope of each element and in grains, but is held at 0.38 W/(m K).", "By the fitted force constants, the lowest optical mode at Γ is 147 cm⁻¹, with 89% of its kinetic energy on Zn; and the lowest mode of the waves that double the cell, at N, is 103 cm⁻¹, moving the atoms mostly across the wavevector, with 47% of its kinetic energy on Zn, 29% on P and 25% on N.", "A separate calculation of its harmonic spectrum, by frozen waves, found no imaginary mode at its own wavevectors."]}, "run_times": {"this_property": ["Drawing of randomly displaced supercells: 2 s on 4 vCPUs (AMD EPYC).", "r²SCAN single point, 44 runs: from 8 s (92 atoms, 4 k-points) to 26 s (115 atoms, 9 k-points) on 16 vCPUs (AMD EPYC), summing to 9.9 min.", "r²SCAN single point, 8 runs: from 18 s to 23 s (both of those: 69 atoms, 4 k-points) on 4 vCPUs (AMD EPYC), summing to 2.7 min.", "r²SCAN DFPT permittivity and Born charges with their ground state (23 atoms, 32 k-points, further k-points of its own for the field's response): 14 s on 16 vCPUs (AMD EPYC).", "phono3py and FourPhonon, phonon Boltzmann transport with three-phonon scattering and randomly sampled four-phonon processes, after a fit of force constants to given forces (23 atoms, 343 three-phonon q-points): 3.1 min on 16 vCPUs (Intel Xeon).", "Together these used 3.7 vCPU-hours."]}}